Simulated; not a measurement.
{"formula": "Y3Si2", "space_group": "P4/mbm", "property": "optical response and colour of a metal", "method": {"name": "r²SCAN", "program": "dft", "known_error": "In our tests on 21 metals, its reflectance near 633 nm missed the measured one by 4 percentage points in the median, but by 19 to 28 in copper, TiN and AuAl₂, and in an earlier test by 38 in VN."}, "notes": ["The spectrum is that of independent particles, without local fields or spin–orbit coupling. The free electrons' damping isn't calculated, but taken as 0.1 eV. The transitions between bands are smeared by 0.1 eV, and their lifetimes, which would smooth peaks and dips, are left out.", "A reflectance is a flat surface's at normal incidence, and the colour is that of its mirror reflection in daylight. They and ε are means over polarisations. The film is free-standing and has that mean ε, and the sunlight is AM1.5G. The sphere is far smaller than the wavelength, and a value for a range is a mean over photon energy. The dip is the lowest clear local minimum from 390 to 750 nm, and its place is only rough.", "These are the figures of the magnetic order that is given, and can change much with that order. The plasma energy and colour can be far off if the moments are false.", "The lowest plasmon is taken as the first energy at which ε₁ rises through zero with an ε₂ under 2, or under 5 if that zero is sharp. The strongest peak of energy loss can lie far higher. Over 8 eV ε₁ often grazes zero, so the plasmon can be many eV wide, and another zero could have counted. Its energy hasn't been tested against measurement."], "caution": "The crystal's structure or ground state is in some doubt; see the notes after the results.", "structure": {"cell": {"a": 7.503, "c": 4.238}, "sites": [["Y", "2a", 0, 0, 0], ["Y", "4h", 0.1752, 0.6752, 0.5], ["Si", "4g", 0.3836, 0.8836, 0]], "relaxed_in": "r²SCAN", "starting_structure": "a calculated one from the Alexandria database"}, "values": {"unscreened_plasma_energy_of_free_electrons_eV": 2.4, "least_unscreened_plasma_energy_over_polarisations_eV": 2.12, "polarisation_of_plasmon_and_onset": "across c", "lowest_plasmon_eV": 14.49, "interband_onset_eV": null, "reflectance_percent": {"450 nm": 49, "550 nm": 45, "633 nm": 45, "650 nm": 44}, "permittivity_at_633_nm": {"ε1": 6.4, "ε2": 16}, "dip_in_reflectance": {"wavelength_nm": 690, "reflectance_percent": 43}, "interband_ε2": {"0.5 eV": 25, "0.75 eV": 23, "1 eV": 25, "1.25 eV": 21, "1.5 eV": 17, "2 eV": 16, "3 eV": 10, "5 eV": 9.2}, "colour_CIELAB": {"L*": 73, "a*": -1, "b*": -2, "C*": 3}, "sunlight_absorbed_by_an_opaque_piece_percent": 52, "daylight_through_a_10_nm_film_percent": 28, "width_of_hyperbolic_range_eV": 0.0, "absorption_of_a_small_sphere_in_water_um2_per_um3": {"400 to 700 nm": 16, "700 to 1350 nm": 5.9}, "mean_interband_ε2_from_800_to_2500_nm": 22}, "ground_state": {"method": "r²SCAN", "program": "dft", "energy_above_hull_meV_per_atom": 29, "magnetic_order": "ferromagnetic"}, "notes_on_the_results": {"notes": ["The free electrons' plasma energy is 2.40 eV (2.5 across c and 2.1 along c). The plasmon is given for light polarised across c, where the crystal conducts best. That polarisation's ε₁ first rises through zero at 0.44 eV, but with an ε₂ of 34 that is too damped to count as a plasmon. The lowest zero that is sharp, or has little loss, is the plasmon at 14.49 eV.", "For light polarised across c, the ε₂ of the transitions between bands is already over 1 at 0.3 eV, the lowest energy that is looked at, so no onset is given. A clear window, in which it stays under 1 just above the plasmon, is looked for only where the plasmon lies under 5 eV.", "The absorption of a small sphere of it in water has no strong, clear peak between 0.5 and 5 eV, but rises to 50 μm² per μm³ by 5 eV. The sphere's plasmon needs ε₁ near −3.5 and a small ε₂.", "From 4.52 eV to 5.22 eV, ε₁ is negative for one polarisation and positive for another, and that is the widest of several such stretches. But to count as hyperbolic it has to be larger in size than ε₂ in both, and no such range is 0.05 eV wide. Within that stretch it comes nearest at 4.68 eV, where ε is 1.6 + 9.0i across c and −0.79 + 10i along c.", "The remaining notes are on the crystal's structure and ground state.", "DFT often gives a metal weak moments that the real one lacks, so this one's may not be real."]}, "run_times": {"this_property": ["r²SCAN single point with independent-particle optics (10 atoms, 384 k-points, 97 empty bands, spin-polarised): 15 min on 16 vCPUs (AMD EPYC)."]}}